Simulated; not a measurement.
{"series": "the O 1s line of O that is bonded to two Hf and one Si at an interface, from that of the monoclinic HfO₂ there, by the stack", "what_changes": "the stack, and the atom's own place and strain", "about": "These values are gathered from the members' own records, and the series may have further members that aren't given here. A pair of members is compared in the methods that have both. The methods disagree on it if two put it in opposite orders, each by more than any stated margin, and it's otherwise too close to tell if one is within that margin. Signs are counted likewise. A percentage is null where the mean size is within the margin. Agreement between methods doesn't show that they're right.", "quantities": [{"quantity": "its shift, in eV", "methods_and_checks": ["XPS binding energies by ΔSCF in VASP 6.6.1, with plane waves to 420 eV and PAW potentials, in the screened hybrid HSE06, the meta-GGA r²SCAN and the GGA PBEsol, each self-consistent. A binding energy is the total energy with one core electron taken from one atom, less the ground state's, with the atoms held. The valence electrons relax about the hole. The hole is spherical and has no spin, and the other core electrons are frozen, so there are no multiplets, spin–orbit splittings, satellites or widths. The structures were relaxed beforehand in our DFT code's HSE06. The runs have the one k-point (¼, ¼, ¼). The electron leaves the cell, and the hole's periodic images are removed by this study's own solution of Komsa and Pasquarello's model, with the layers' calculated optical permittivities. That leaves a lone hole at its nearest interface, with the thick layer on each side going on for ever, and with any layer of under 8.5 Å between them as it is. No layer has free carriers. Each binding energy is calculated as a difference from the same line in a gas, and put on an absolute scale by the measured O 1s at 539.9 eV in H₂O (as given in Huang, J. Chem. Theory Comput., 20, 7990, 2024). A shift uses no measured value. The valence edge of monoclinic HfO₂ is its bulk's, at the layer's middle in the clean stack, in each functional's own bands, and a crystal's includes spin–orbit coupling. Its distance from this cell's last filled level is our DFT code's, with r²SCAN's for PBEsol. A measurement from the Fermi level is higher by that level's height over the edge. Against measurements, this study's HSE06 values (r²SCAN's at metals) were off on average by 0.32 eV (28.4%) in 55 shifts of atoms at interfaces or defects (with the right sign in 50 of the 51 of 0.3 eV or more), 0.33 eV (12.1%) in 16 shifts between layers (with the right sign in 16 of the 16 of 0.3 eV or more) and 0.42 eV (42% of a typical shift of 1 eV) in 38 lines counted from another element's or from a metal's Fermi level. Our marks are 25% with nine right signs in ten for each of the first two groups, and 0.5 eV for the third. By those, the first misses. Without GeO₂'s values, whose miss led us to change Ge's PAW file, the first group was 0.29 eV (26.6%) off, and the first misses. 49 more measured values have no calculated one. A measured peak's assignment to a bonding is itself often inferred, and some were measured on another shell, as Ga's and Ge's 3d. Of the shifts in the first two groups, O's 12 were 0.50 eV (32.1%) off. As a test of the frozen core, HSE06's shifts between gas molecules were set against all-electron ΔSCF in PySCF: O 1s was, on average over 15 shifts, 0.02 eV (1%) off. Each value is one atom's, in one small model, and atoms of one bonding differ by a few tenths of an eV in a glass. The core is frozen but for the hole."], "members": [{"member": "O141 in a stack of monoclinic HfO₂(001) on amorphous SiO₂, at interface 1", "HSE06": 1.19, "r²SCAN": 1.19, "PBEsol": 1.1}, {"member": "O145 in a stack of monoclinic HfO₂(001) on amorphous SiO₂, at interface 1", "HSE06": 0.64, "r²SCAN": 0.62, "PBEsol": 0.58}], "agreement": {"margin": 0.1, "all methods": {"on_each_member's_sign": {"agree": 2, "disagree": 0}, "on_each_pair's_order": {"agree": 1, "disagree": 0}}, "r²SCAN against HSE06": {"on_each_member's_sign": {"agree": 2, "disagree": 0}, "on_each_pair's_order": {"agree": 1, "disagree": 0}, "mean_difference": -0.01, "mean_absolute_difference_as_percent_of_the_mean_size": 1.1, "mean_absolute_difference_in_changes_between_members_as_percent_of_their_mean_size": 3.6}, "PBEsol against HSE06": {"on_each_member's_sign": {"agree": 2, "disagree": 0}, "on_each_pair's_order": {"agree": 1, "disagree": 0}, "mean_difference": -0.075, "mean_absolute_difference_as_percent_of_the_mean_size": 8.2, "mean_absolute_difference_in_changes_between_members_as_percent_of_their_mean_size": 5.5}}}]}